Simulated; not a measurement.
{"formula": "AgTaS3", "space_group": "Cmcm", "property": "point defect", "of": {"defect": "interstitial S"}, "method": {"name": "r²SCAN supercell at one k-point, searched from several starting structures in PBEsol, corrected for its size, and set against HSE06's band edges", "program": "VASP 6.6.1, with our DFT code for the band edges and the permittivity, and pydefect 0.10.1 for the correction", "known_error": "This sort of defect wasn't checked systematically, but donors' levels deeper than 0.1 eV were 0.4 eV from measured ones on average, and anion vacancies' 0.6 eV; formation energies were 0.5 eV off for Schottky and Frenkel pairs, nearly all in halides, and a like calculation of neutral oxygen vacancies was 0.8 eV off; those tests had no host whose gap r²SCAN closes."}, "notes": ["Charges from 0 to −2 were calculated, in a supercell of 50 atoms whose images lie 10.3 Å apart. There, at one mean-value k-point, away from Γ, VASP relaxed eight defect structures with PBEsol, and then, with r²SCAN, the best at each charge that the defect held. A relaxation stops, often at its first step in the second functional, once it is predicted to gain under 4 meV more in the first or 8 meV in the second, and that gain is counted. One that runs out of steps may have up to 50 meV left. The size correction (after Kumagai and Oba) uses a static permittivity of 12 to 20 by axis, from our DFT code's perturbation theory with r²SCAN. That functional gives this crystal next to no gap, so the permittivity is a rough one, from a coarse k-mesh that avoids the points of high symmetry, and with the response to a field in HSE06.", "The values leave out spin–orbit coupling.", "The remaining notes are on the crystal's structure and ground state.", "A real form can lie above another if it is made at high pressure or temperature. DFT can also misrank two forms, as r²SCAN puts rutile above anatase, and hcp Co above bcc.", "r²SCAN puts Cu's and Ag's filled d levels too high, so such a compound's gap is typically 0.6 to 1.1 eV too narrow, and can close."], "caution": "Some of these results are doubtful; see the notes after them.", "values": {"host_band_gap_eV": 0.39, "stable_charges": [0], "further_charges_may_be_stable": true, "transition_levels": [], "formation_energy_with_fermi_level_at_valence_band_top_eV": {"0": 1.59}, "formation_energy_with_fermi_level_in_mid_gap_eV": 1.59, "growth_for_these_energies": {"favours_the_defect": "most", "chemical_potentials_from_elements_at_0_K_eV": {"S": -0.18}, "in_equilibrium_with": ["solid TaS₃", "solid AgTa₄S₈ (structure by analogy)", "solid Ag₃TaS₄ (structure by analogy)"]}}, "structure": {"cell": {"a": 3.387, "b": 14.139, "c": 7.781}, "sites": [["Ag", "4a", 0, 0, 0], ["Ta", "4c", 0, 0.2627, 0.25], ["S", "4c", 0, 0.8962, 0.25], ["S", "8f", 0, 0.3266, 0.5707]], "relaxed_in": "r²SCAN", "starting_structure": "a measured one from the Crystallography Open Database"}, "ground_state": {"method": "r²SCAN", "program": "our DFT code", "energy_above_hull_meV_per_atom": 11, "magnetic_order": "none"}, "notes_on_the_results": {"notes": ["Aligned by the mean electrostatic potential, HSE06's valence-band top lies 0.32 eV below r²SCAN's, and its conduction-band bottom 0.07 eV above r²SCAN's, whose gap is 0.00 eV with the supercell's settings. Since its bands meet or nearly do, r²SCAN's edges needn't be the same states as HSE06's, so whatever rests on them is rough. Unless it is said below, a deep level stays put while those edges move, so its depth changes by that edge's shift.", "The defect is neutral at every Fermi level, with no level in the gap.", "At a charge of 0, it has 1 S at 2.03 Å, and one Ag atom has moved 2.1 Å away from it.", "From its element at 0 K, whatever else that would form, it costs 0.18 eV less.", "No run was made at a positive charge, since the search stops where PBEsol shows no level of the defect's own for more holes, so such a state isn't ruled out.", "Only its likeliest places were calculated, so a lower one may have been missed. At a charge of 0 it has pushed one Ag so far that it may have taken that atom's site, and left that atom as the interstitial. The two may then cost less apart. Only the nearest neighbours are listed, so longer bonds may be left out.", "The remaining notes are on the crystal's structure and ground state.", "The crystal lies 11 meV per atom above another structure of this formula, one from our own calculations in space group P-1."]}, "run_times": {"this_property": ["Our DFT code, r²SCAN single point (10 atoms, 60 k-points): 10 s on 4 vCPUs (Intel Xeon).", "Our DFT code, HSE06 single point with band energies, 2 runs (10 atoms, 80 k-points): 31 s (bands at 1 k-point) and 58 s (bands at 6 k-points) on 16 vCPUs (AMD EPYC).", "Our DFT code, HSE06 single point (10 atoms, 80 k-points): 23 s on 16 vCPUs (AMD EPYC).", "Our DFT code, r²SCAN single point with band energies (10 atoms, 108 k-points, bands at 4 k-points): 14 s on 4 vCPUs (Intel Xeon).", "Our DFT code, r²SCAN DFPT permittivity and Born charges with their ground state, stopped by an error (10 atoms, 60 k-points): 3.4 min on 16 vCPUs (Intel Xeon).", "Our DFT code, HSE06 DFPT permittivity and Born charges with their ground state (10 atoms, 60 k-points): 7.6 min on 32 vCPUs (AMD EPYC).", "Our DFT code, r²SCAN DFPT Γ-point phonons with their ground state (10 atoms, 60 k-points): 8.9 min on 16 vCPUs (Intel Xeon).", "pydefect, finite-size charge corrections, 3 runs: 2 to 3 s each on 4 vCPUs, summing to 7 s.", "Its runs, timed or not, include those on the perfect crystal, and any on an element, but not those behind its hull of competing phases."]}}